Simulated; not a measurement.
{"series": "Al(N(CH3)2)* → Al* + N(CH3)2* on NiAl(110)", "what_changes": "the layer that covers the face", "about": "These values are gathered from the members' own records, and the series may have further members that aren't given here. A pair of members is compared in the methods that have both. The methods disagree on it if two put it in opposite orders, each by more than any stated margin, and it's otherwise too close to tell if one is within that margin. Signs are counted likewise. A percentage is null where the mean size is within the margin. Agreement between methods doesn't show that they're right.", "quantities": [{"quantity": "the top above the reactants, in eV", "methods_and_checks": ["Plane-wave PAW DFT. rev-vdW-DF2 made the structures and vibrations, from starts that learned potentials proposed, and r²SCAN+rVV10, optB88-vdW and RPBE are single points on those structures. optB88-vdW is close kin to rev-vdW-DF2, so their agreement shows little. RPBE has no dispersion, so it binds large fragments too weakly, to the slab and to each other. A star marks what is adsorbed. Energies are electronic, with no zero-point energy unless they say so. PET-MAD ran with D3 dispersion. A covered cell keeps its whole layer, and no barrier to getting through that is counted. Against 15 barriers of small molecules on Ru, Rh, Ir and NiAl, derived from measurements (three are those of functionals that match molecular beams, one of them RPBE), the mean absolute error was 0.41 eV (46% of the mean size) in rev-vdW-DF2, 0.50 (55%) in r²SCAN+rVV10, 0.35 (39%) in optB88-vdW and 0.16 (18%) in RPBE. On average rev-vdW-DF2 put the 7 from the gas 0.56 eV (77%) too low, the 5 splittings on the surface 0.29 eV (31%) too low and the 3 recombinations 0.28 eV (22%) too high. In rev-vdW-DF2, 29 differences between them of over 0.2 eV (0.87 on average) were 58% off, and 86% had the right sign. So rev-vdW-DF2 missed our pass mark (0.2 eV and 25%, with differences under 50% off and 85% right in sign). RPBE met it. Trends between faces are barely tested. No measured case had a halogen, a precursor or a large ligand, or was on Mo or a silicide. That check is of clean faces. Among spectators only two values were checked, water's binding among O on Ru and CO's barrier to burning among O on Rh (with 0.44 of a layer, against the measured 0.5), and the mean absolute error was 0.18 eV (20% of the mean size) in rev-vdW-DF2, 0.33 (37%) in r²SCAN+rVV10, 0.18 (21%) in optB88-vdW and 0.27 (30%) in RPBE. These are too few for a pass."], "members": [{"member": "none", "rev-vdW-DF2": 1.24, "r²SCAN+rVV10": 1.51, "optB88-vdW": 1.19, "RPBE": 1.66}, {"member": "O*, 6 in the cell, or 6.4 a nm²", "note": "Its own record lists doubts.", "rev-vdW-DF2": 1.47, "r²SCAN+rVV10": 1.83, "optB88-vdW": 1.36, "RPBE": 1.71}], "agreement": {"margin": 0.05, "all methods but RPBE": {"on_each_member's_sign": {"agree": 2, "disagree": 0}, "on_each_pair's_order": {"agree": 1, "disagree": 0}}, "all methods": {"on_each_member's_sign": {"agree": 2, "disagree": 0}, "on_each_pair's_order": {"agree": 0, "disagree": 0, "too_close_to_tell": 1}}, "r²SCAN+rVV10 against rev-vdW-DF2": {"on_each_member's_sign": {"agree": 2, "disagree": 0}, "on_each_pair's_order": {"agree": 1, "disagree": 0}, "mean_difference": 0.315, "mean_absolute_difference_as_percent_of_the_mean_size": 23.2, "mean_absolute_difference_in_changes_between_members_as_percent_of_their_mean_size": 39.1}, "optB88-vdW against rev-vdW-DF2": {"on_each_member's_sign": {"agree": 2, "disagree": 0}, "on_each_pair's_order": {"agree": 1, "disagree": 0}, "mean_difference": -0.08, "mean_absolute_difference_as_percent_of_the_mean_size": 5.9, "mean_absolute_difference_in_changes_between_members_as_percent_of_their_mean_size": 26.1}, "RPBE against rev-vdW-DF2": {"on_each_member's_sign": {"agree": 2, "disagree": 0}, "on_each_pair's_order": {"agree": 0, "disagree": 0, "too_close_to_tell": 1}, "mean_difference": 0.33, "mean_absolute_difference_as_percent_of_the_mean_size": 24.4, "mean_absolute_difference_in_changes_between_members_as_percent_of_their_mean_size": 78.3}}}]}